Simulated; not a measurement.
{"material": "Pnma MoO₃(100) on Fm-3m PoO₂(110)", "family": "junctions of semiconductors and insulators", "design": {"substrate": "PoO2", "film": "MoO3", "fit": 1}, "method": "One abrupt interface between two stoichiometric slabs in vacuum, at 0 K, with the film strained to the substrate. Indices are on the axes of each space group's standard setting. Each crystal was relaxed beforehand in r²SCAN+rVV10 in VASP. The learned potential PET-MAD ranked its faces and endings, and with D3 chose the arrangement, and but for magnetic metals and some other magnets set the film's thinning and inner displacements and each slab's far face, which DFT holds as they are. r²SCAN+rVV10 in our DFT code (PAW, 480 eV, dipole correction) relaxed up to 6 Å on each side of the interface, and the same atoms of each slab alone, for up to three pairs of endings. The values are those of the pair with the highest work of separation less the cost of its two cuts, which is the potential's less what the bare slabs gain in DFT. Band edges are those of the unstrained bulk crystals in HSE06, plus any spin–orbit shift, lined up by the atoms' potentials in each slab's middle, and followed to the interface along any field there. The spin–orbit shifts of PoO₂ are HSE06's own, on that build. They're how far the whole zone's edges move, against the mean potential, when the coupling is turned on. The spin–orbit shifts of MoO₃ are from r²SCAN in VASP.", "check_against_measurements": {"summary": "The valence offsets were compared with published measurements on 103 pairs, whatever face was measured, and the conduction offsets on 40, many of them derived from measured gaps. They were 0.91 and 0.93 eV off (root mean square). Half of the valence offsets were within 0.38 eV, but 19 missed by over 1 eV, and the worst by 3.9 eV. Sorted afterwards, those with a face that is said to be made neutral by a partly filled plane, or with a warning of a field, did no better than predicting no change, and those with a gap of over 6 eV were about 1.2 eV off. The work and the dipole are unchecked. About a fifth of the library was added after this comparison: most of its magnets, ordered alloys and semimetals, every crystal of over 24 atoms, and those with Pr, Nd or a noble gas.", "properties": {"valence offset": {"bar": "missed, with a mean error in a change of 0.92 eV, against a bar of 0.35 and 1.76 for predicting no change", "least_change_taken_as_resolved": "0.95 eV"}, "conduction offset": {"bar": "missed, with a mean error in a change of 0.70 eV, against a bar of 0.35 and 1.42 for predicting no change", "least_change_taken_as_resolved": "0.95 eV"}}}, "known_limit": "Our DFT code often warns that a k-mesh, which is shifted off Γ, lacks the crystal's symmetry. For 107 bulk crystals with that warning, the HSE06 gaps were within 0.1 eV of VASP's. Its effect on the slabs is untested.", "warnings": ["Nothing tests how far the two crystals would react in time, or whether this interface could be grown. Other faces, endings or oxygen contents can give very different values."], "caution": "Some of these results are doubtful; see the notes after them.", "substrate": {"formula": "PoO2", "space_group": "Fm-3m", "lattice_lengths_A": [5.439, 5.439, 5.439], "face": "(110)", "cells_in_the_ending": 1, "outer_planes_before_relaxing": "PoO₂, PoO₂ at 1.9 Å", "on_the_relaxed_bare_face": "each element's outermost atom lies at a depth of 0.0 Å for O and 0.2 Å for Po", "hse06_gap_eV": 1.88, "r2scan_rvv10_gap_without_spin_orbit_coupling_eV": 1.92, "spin_orbit_coupling_included": true, "bare_ionisation_energy_eV": 5.77, "bare_electron_affinity_eV": 3.89}, "film": {"formula": "MoO3", "space_group": "Pnma", "lattice_lengths_A": [13.616, 3.687, 3.901], "face": "(100)", "cells_in_the_ending": 1, "outer_planes_before_relaxing": "O, MoO at 1.8 Å, O at 2.2 Å", "on_the_relaxed_bare_face": "each element's outermost atom lies at a depth of 0.0 Å for O and 1.7 Å for Mo", "note": "The lattice lengths are the unstrained crystal's, and the bare levels the strained film's.", "hse06_gap_eV": 3.2, "r2scan_rvv10_gap_without_spin_orbit_coupling_eV": 2.25, "spin_orbit_coupling_included": true, "bare_ionisation_energy_eV": 9.52, "bare_electron_affinity_eV": 6.31}, "fit": "3 cells of MoO₃(100) on 2 of PoO₂(110), with [001] along [1-10], in 41.8 Å² and 132 atoms; the film is strained by −1.4% and −1.7% in the plane and +2.1% along its normal", "values": {"valence_offset_eV": -2.4, "conduction_offset_eV": -1.07, "work_of_separation_J_per_m2": 0.28, "shortest_distance_across_A": 2.88, "interface_dipole_eV": 1.35, "alignment": "staggered (type II), with the lower conduction edge in MoO₃ and the higher valence edge in PoO₂"}, "standard_errors": {}, "definitions": {"valence_offset_eV": "The film's valence edge less the substrate's.", "conduction_offset_eV": "The film's conduction edge less the substrate's.", "work_of_separation_J_per_m2": "The energy to part the interface into two relaxed slabs, with the film still strained.", "shortest_distance_across_A": "The shortest distance between an atom of the substrate and one of the film.", "interface_dipole_eV": "How far joining raises the film's levels against the substrate's, from where a common vacuum level puts them."}, "search": ["the learned potential PET-MAD, with D3's dispersion, relaxed 32 placings, and has a work of separation of 0.45 J/m² for this one", "PoO₂ ends, before relaxing and in one cell of its face, in PoO₂, PoO₂ at 1.9 Å", "MoO₃ ends, before relaxing and in one cell of its face, in O, MoO at 1.8 Å, O at 2.2 Å"], "other_endings": [], "bonding": "shortest distance across 2.88 Å (O–Po, the film's atom first); contacts within 1.17 times their covalent radii and 0.7 Å of both atoms' shortest: none", "structure": {"cell_A": [[3.846, 0.0, 0.0], [0.0, 10.878, 0.0], [0.0, 0.0, 53.76]], "symbols": "Po O O Po O O Po O O Po O O Po O O Po O O Po O O Po O O Po O O Po O O Po O O Po O O Po O O Po O O Po O O Po O O Po O O Po O O Po O O Po O O O Mo O O O O Mo O O Mo O O O O Mo O O Mo O O O O Mo O O Mo O O O O Mo O O Mo O O O O Mo O O Mo O O O O Mo O O Mo O O O O Mo O O Mo O O O O Mo O O Mo O O O O Mo O", "substrate_atoms": 60, "positions_from_the_learned_potential_A": [[1.78, 2.74, 6.92], [0.09, 4.15, 6.73], [0.02, 1.48, 6.83], [0.05, 0.02, 8.41], [1.92, 1.29, 8.52], [1.93, 3.96, 8.6], [2.15, 2.72, 10.78], [3.79, 4.07, 10.76], [3.78, 1.35, 10.73], [0.0, 5.44, 12.59], [1.92, 1.36, 12.59], [1.92, 4.08, 12.59], [1.92, 2.72, 14.51], [0.0, 4.08, 14.51], [0.0, 1.36, 14.51], [0.0, 0.0, 16.44], [1.92, 1.36, 16.44], [1.92, 4.08, 16.44], [1.92, 2.72, 18.36], [0.0, 4.08, 18.36], [0.0, 1.36, 18.36], [0.21, 0.01, 20.19], [1.84, 1.35, 20.18], [2.01, 4.06, 20.23], [1.87, 2.75, 22.52], [0.03, 3.99, 22.4], [0.05, 1.22, 22.31], [0.16, 0.03, 24.04], [1.86, 1.43, 24.19], [1.92, 4.21, 24.07], [1.78, 8.18, 6.92], [0.09, 9.59, 6.73], [0.02, 6.91, 6.83], [0.05, 5.46, 8.41], [1.92, 6.72, 8.52], [1.93, 9.4, 8.6], [2.15, 8.16, 10.78], [3.79, 9.51, 10.76], [3.78, 6.79, 10.73], [0.0, 10.88, 12.59], [1.92, 6.8, 12.59], [1.92, 9.52, 12.59], [1.92, 8.16, 14.51], [0.0, 9.52, 14.51], [0.0, 6.8, 14.51], [0.0, 5.44, 16.44], [1.92, 6.8, 16.44], [1.92, 9.52, 16.44], [1.92, 8.16, 18.36], [0.0, 9.52, 18.36], [0.0, 6.8, 18.36], [3.65, 5.45, 20.19], [2.0, 6.79, 20.18], [1.83, 9.5, 20.24], [1.87, 8.19, 22.53], [0.01, 9.43, 22.42], [0.01, 6.66, 22.32], [0.17, 5.47, 24.04], [1.84, 6.88, 24.2], [1.91, 9.65, 24.08], [0.28, 8.25, 47.03], [0.42, 8.24, 45.37], [2.16, 8.25, 45.13], [0.14, 10.06, 44.79], [0.18, 8.25, 42.93], [2.01, 10.06, 42.63], [3.74, 10.06, 42.37], [0.03, 10.06, 40.7], [1.95, 8.25, 40.06], [1.82, 8.24, 38.39], [0.09, 8.21, 38.15], [2.11, 10.04, 37.83], [2.07, 8.24, 35.98], [0.25, 10.08, 35.66], [2.36, 10.03, 35.42], [2.23, 10.01, 33.75], [0.31, 8.2, 33.11], [0.42, 8.2, 31.45], [2.15, 8.2, 31.17], [0.14, 10.02, 30.86], [0.18, 8.2, 28.9], [2.01, 10.01, 28.59], [3.74, 10.01, 28.35], [0.05, 10.03, 26.67], [0.28, 0.99, 47.03], [0.42, 0.99, 45.37], [2.16, 1.0, 45.13], [0.14, 2.81, 44.79], [0.18, 1.0, 42.93], [2.01, 2.81, 42.63], [3.74, 2.81, 42.37], [0.03, 2.81, 40.7], [1.95, 1.0, 40.06], [1.82, 0.99, 38.39], [0.09, 0.96, 38.15], [2.11, 2.79, 37.83], [2.07, 0.98, 35.98], [0.25, 2.82, 35.66], [2.36, 2.78, 35.42], [2.23, 2.76, 33.75], [0.31, 0.95, 33.11], [0.42, 0.95, 31.45], [2.15, 0.95, 31.17], [0.14, 2.76, 30.86], [0.18, 0.94, 28.9], [2.01, 2.76, 28.6], [3.75, 2.76, 28.35], [0.03, 2.77, 26.68], [0.28, 4.62, 47.03], [0.42, 4.62, 45.37], [2.16, 4.62, 45.13], [0.14, 6.43, 44.79], [0.18, 4.62, 42.93], [2.01, 6.43, 42.63], [3.74, 6.44, 42.37], [0.03, 6.44, 40.7], [1.95, 4.62, 40.06], [1.82, 4.61, 38.39], [0.09, 4.58, 38.15], [2.11, 6.42, 37.83], [2.07, 4.61, 35.98], [0.25, 6.45, 35.66], [2.36, 6.41, 35.42], [2.23, 6.39, 33.75], [0.31, 4.58, 33.11], [0.42, 4.57, 31.45], [2.15, 4.58, 31.17], [0.14, 6.39, 30.86], [0.17, 4.58, 28.91], [2.01, 6.4, 28.59], [3.74, 6.38, 28.35], [0.04, 6.35, 26.67]], "relaxed_positions_A": [[1.78, 2.74, 6.92], [0.09, 4.15, 6.73], [0.02, 1.48, 6.83], [0.05, 0.02, 8.41], [1.92, 1.29, 8.52], [1.93, 3.96, 8.6], [2.15, 2.72, 10.78], [3.79, 4.07, 10.76], [3.78, 1.35, 10.73], [0.0, 5.44, 12.59], [1.92, 1.36, 12.59], [1.92, 4.08, 12.59], [1.92, 2.72, 14.51], [0.0, 4.08, 14.51], [0.0, 1.36, 14.51], [0.0, 0.0, 16.44], [1.92, 1.36, 16.44], [1.92, 4.08, 16.44], [1.92, 2.72, 18.36], [0.0, 4.08, 18.36], [0.0, 1.36, 18.36], [0.19, 0.0, 20.19], [1.82, 1.36, 20.18], [2.03, 4.07, 20.28], [1.92, 2.75, 22.51], [0.06, 3.9, 22.45], [0.05, 1.12, 22.29], [0.2, 0.05, 24.04], [1.82, 1.5, 24.23], [1.97, 4.28, 24.02], [1.78, 8.18, 6.92], [0.09, 9.59, 6.73], [0.02, 6.91, 6.83], [0.05, 5.46, 8.41], [1.92, 6.72, 8.52], [1.93, 9.4, 8.6], [2.15, 8.16, 10.78], [3.79, 9.51, 10.76], [3.78, 6.79, 10.73], [0.0, 10.88, 12.59], [1.92, 6.8, 12.59], [1.92, 9.52, 12.59], [1.92, 8.16, 14.51], [0.0, 9.52, 14.51], [0.0, 6.8, 14.51], [0.0, 5.44, 16.44], [1.92, 6.8, 16.44], [1.92, 9.52, 16.44], [1.92, 8.16, 18.36], [0.0, 9.52, 18.36], [0.0, 6.8, 18.36], [3.66, 5.46, 20.2], [2.02, 6.8, 20.19], [1.82, 9.5, 20.28], [1.9, 8.2, 22.52], [0.01, 9.34, 22.47], [-0.02, 6.56, 22.3], [0.22, 5.47, 24.04], [1.79, 6.95, 24.23], [1.93, 9.72, 24.03], [0.25, 8.25, 46.99], [0.38, 8.25, 45.33], [2.12, 8.25, 45.09], [0.1, 10.06, 44.75], [0.15, 8.25, 42.89], [1.98, 10.06, 42.59], [3.71, 10.06, 42.33], [-0.01, 10.06, 40.67], [1.92, 8.25, 40.02], [1.79, 8.24, 38.36], [0.06, 8.21, 38.11], [2.08, 10.04, 37.79], [2.04, 8.24, 35.94], [0.21, 10.08, 35.63], [2.33, 10.03, 35.38], [2.19, 10.01, 33.71], [0.27, 8.2, 33.07], [0.41, 8.2, 31.41], [2.14, 8.2, 31.17], [0.12, 10.02, 30.83], [0.15, 8.2, 29.01], [2.0, 10.01, 28.66], [3.74, 10.01, 28.43], [0.04, 9.99, 26.76], [0.25, 0.99, 46.99], [0.38, 0.99, 45.33], [2.12, 1.0, 45.09], [0.1, 2.81, 44.75], [0.15, 1.0, 42.89], [1.98, 2.81, 42.59], [3.71, 2.81, 42.33], [-0.01, 2.81, 40.67], [1.92, 1.0, 40.02], [1.79, 0.99, 38.36], [0.06, 0.96, 38.11], [2.08, 2.79, 37.79], [2.04, 0.98, 35.94], [0.21, 2.83, 35.63], [2.33, 2.78, 35.38], [2.19, 2.76, 33.71], [0.27, 0.95, 33.07], [0.41, 0.95, 31.41], [2.14, 0.95, 31.16], [0.12, 2.76, 30.85], [0.15, 0.95, 28.97], [2.0, 2.76, 28.62], [3.75, 2.77, 28.39], [0.02, 2.8, 26.72], [0.25, 4.62, 46.99], [0.38, 4.62, 45.33], [2.12, 4.62, 45.09], [0.1, 6.44, 44.75], [0.15, 4.62, 42.89], [1.98, 6.44, 42.59], [3.71, 6.44, 42.33], [-0.01, 6.44, 40.67], [1.92, 4.63, 40.02], [1.79, 4.61, 38.36], [0.06, 4.58, 38.11], [2.08, 6.42, 37.79], [2.04, 4.61, 35.94], [0.21, 6.45, 35.63], [2.33, 6.41, 35.38], [2.19, 6.39, 33.71], [0.27, 4.58, 33.07], [0.41, 4.57, 31.41], [2.14, 4.57, 31.16], [0.12, 6.39, 30.84], [0.15, 4.57, 29.0], [1.99, 6.39, 28.67], [3.74, 6.39, 28.44], [0.03, 6.37, 26.77]], "largest_force_eV_per_A": 0.147}, "notes_on_the_results": {"warnings": ["Relaxation hadn't settled in the joined cell (0.15 eV/Å).", "PoO₂ relaxed to a volume 10% under that of the measured structure from which it started.", "The comparison with measurements had no search of the whole zone, and took every spin–orbit shift from r²SCAN, so it doesn't test how the edges of PoO₂ are found here."]}, "run_times": ["structure search with the learned potential PET-MAD and D3 (132 atoms): 427 s on 16 vCPUs (AMD EPYC).", "r²SCAN+rVV10 potentials and edges of a bulk crystal in our DFT code (3 atoms): 3 s on 16 vCPUs (AMD EPYC).", "HSE06 band edges of a bulk crystal in our DFT code (3 atoms): 12 s on 16 vCPUs (AMD EPYC).", "r²SCAN+rVV10 potentials and edges of a bulk crystal in our DFT code (16 atoms): 6 s on 16 vCPUs (AMD EPYC).", "HSE06 band edges of a bulk crystal in our DFT code (16 atoms): 13 s on 16 vCPUs (Intel Xeon).", "r²SCAN+rVV10 relaxation of a slab in our DFT code, 4 runs (60 to 132 atoms): 477 to 5,388 s each on 16 vCPUs (Intel Xeon).", "r²SCAN+rVV10 single point of a slab in our DFT code, 2 runs (60 to 132 atoms): 182 to 2,314 s each on 16 vCPUs (Intel Xeon).", "r²SCAN+rVV10 relaxation of a slab in our DFT code (72 atoms): 189 s on 16 vCPUs (Intel Xeon).", "r²SCAN+rVV10 single point of a slab in our DFT code (72 atoms): 55 s on 16 vCPUs (Intel Xeon).", "HSE06 band edges of PoO₂, at listed points and over the zone, in our DFT code (3 atoms): 7 s on 16 vCPUs (AMD EPYC).", "HSE06 band edges of PoO₂ over the zone, without and with spin–orbit coupling, each started from r²SCAN, in our DFT code (3 atoms): 23 s on 16 vCPUs (Intel Xeon).", "HSE06 band edges of MoO₃, at listed points and over the zone, in our DFT code (16 atoms): 18 s on 16 vCPUs (Intel Xeon)."]}